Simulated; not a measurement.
{"formula": "Y2Rh3Ir", "space_group": "R-3m", "property": "Bader charges", "method": {"name": "r²SCAN, with Bader's analysis of the density", "program": "our DFT code", "known_error": "In our tests on over 100 crystals, our DFT code's and VASP's mean charges of an element differed by 0.01 e in the median, and by about 0.3 e at most, in perchlorates, where our DFT code's match a calculation with all the electrons."}, "notes": ["A Bader charge is not an oxidation state: in a salt it's usually smaller, and in an alloy it also counts how the atoms share the space.", "Our own script averages the atoms' charges, and gives any maximum of the density on a bond between two like atoms of a non-metal or metalloid to those atoms.", "Electrons between the atoms, as in an electride, count as an atom's unless the density has a maximum there.", "The values leave out spin–orbit coupling."], "values": {"mean_charges_e": {"Y": 1.68, "Rh": -0.75, "Ir": -1.1}, "mean_basin_volumes_Å3": {"Y": 14.4, "Rh": 18.6, "Ir": 21.2}}, "structure": {"cell": {"a": 5.301, "c": 13.041}, "sites": [["Y", "6c", 0, 0, 0.3746], ["Rh", "9d", 0.5, 0, 0.5], ["Ir", "3a", 0, 0, 0]], "relaxed_in": "r²SCAN", "starting_structure": "a calculated one from the Alexandria database"}, "ground_state": {"method": "r²SCAN", "program": "our DFT code", "energy_above_hull_meV_per_atom": 0, "magnetic_order": "none"}, "run_times": {"this_property": ["Our DFT code, r²SCAN single point with Bader charges (6 atoms, 1,024 k-points): 16 s on 4 vCPUs (AMD EPYC)."]}}